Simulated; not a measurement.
{"formula": "PaSiO4", "space_group": "I4_1/amd", "property": "refractive index and optical absorption", "method": {"name": "r²SCAN by independent particles, moved to HSE06's gap, without excitons, local fields, phonons or spin–orbit coupling", "program": "dft", "known_error": "We have no test on magnets, and in our tests on 54 other crystals with direct gaps over 1.2 eV, it missed the refractive index measured below the gap by 3% on average."}, "notes": ["Spin–orbit coupling, which is left out, splits a partly filled f shell, and may change the gap and this spectrum markedly.", "The onsets share the error of HSE06's gap. We have no test on such magnets, and in our tests on four magnetic dioxides of actinides HSE06 missed the measured gap by 0.3 eV on average.", "The remaining notes are on the crystal's structure and ground state.", "Few compounds of Pa have been made, so a missing competing phase is likelier than usual.", "A partly filled 5f shell has several states in r²SCAN, and a calculation can end in one that is up to 0.1 eV per atom above the lowest, with another gap and another ranking of the magnetic orders.", "r²SCAN puts the filled 5f levels of protactinium too high and the empty ones too low, so the real gap may be much wider than r²SCAN's, as it was by 1.5 to 2 eV in our tests of three dioxides.", "r²SCAN can choose the wrong magnetic order, or give one to a crystal that really has none."], "caution": "Some of these results are doubtful; see the notes after them.", "values": {"refractive_index_at_long_wavelengths": 1.82, "electronic_permittivity": 3.33, "refractive_index_at_589_nm": 1.85, "refractive_index_at_589_nm_by_polarisation": {"across c": 1.84, "along c": 1.87}, "birefringence_at_long_wavelengths": 0.039, "birefringence_at_589_nm": 0.036, "abbe_number": null, "onset_of_direct_absorption_at_1_per_μm_eV": 3.26, "onset_above_band_gap_eV": 0.6, "onset_of_direct_absorption_at_10_per_μm_eV": 6.75, "direct_absorption_at_589_nm_per_μm": 0, "efficiency_of_an_ideal_solar_cell_0.5_μm_thick_by_direct_absorption_percent": 3.7}, "structure": {"origin_choice": 2, "cell": {"a": 7.05, "c": 6.314}, "sites": [["Pa", "4a", 0, 0.75, 0.125], ["Si", "4b", 0, 0.25, 0.375], ["O", "16h", 0, 0.0719, 0.2089]], "relaxed_in": "r²SCAN", "starting_structure": "a guess, made by putting other elements into another crystal's structure, and relaxing or resizing it with learned potentials"}, "ground_state": {"method": "r²SCAN", "program": "dft", "energy_above_hull_meV_per_atom": 13, "magnetic_order": "antiferromagnetic"}, "notes_on_the_results": {"notes": ["Every transition is moved up by 2.17 eV, which makes the least direct gap 2.73 eV, as in HSE06. The band gap in HSE06 is 2.66 eV, and without phonons nothing is absorbed between the two.", "The transition across r²SCAN's least direct gap is forbidden or nearly so: its Kane energy 2|p|²/m is under 0.01 eV. No transition at that point up to 3.0 eV higher has a mean Kane energy of 1 eV.", "Direct absorption that is under 1 per μm, but can still matter in a thick piece, begins at the least direct gap of 2.73 eV.", "Some polarisation reaches 1 per μm at 2.76 eV, and at 3.48 eV all of them do, a spread of 0.72 eV. By axis, it is first reached at 3.26 eV across c and 3.47 eV along c. In between, the strongest absorption falls back to 0.08 per μm, at 3.17 eV.", "Up to 10 eV, the mean ε₂, smoothed by 0.1 eV, has peaks of 0.31 at 3.5 eV, 0.17 at 4.7 eV, 0.32 at 5.4 eV and 2.6 at 8.6 eV.", "The mean index rises by 0.0245 from 656 to 486 nm, for an Abbe number of 34.8, which doesn't count, since the crystal absorbs at or near those wavelengths.", "Sunlight (AM1.5G) offers 4.4 mA/cm² above the band gap of 2.66 eV, of which a film 500 nm thick on a mirror, with no reflection at its front, absorbs 1.7 by direct transitions. With only the radiative loss of a perfect absorber with that gap, a film's efficiency would be 3.7%. That is as uncertain as the absorption near the edge.", "The shift exceeds the gap that it corrects, so the strength of the absorption near the edge is uncertain. Where that absorption is strong, the index is uncertain too, even at long wavelengths. In a magnet one shift for all transitions is crude, and those within an ion's own shell, which colour many such crystals, are missing. With Pa, spin–orbit coupling could lower the edge by anything from almost nothing to about 1.2 eV, and no value from this spectrum is corrected for that. If p, d or f levels of Pa form a band edge, spin–orbit coupling mixes them, which can brighten a weak or forbidden transition, though not one that parity forbids, and can shrink the spread between polarisations. r²SCAN misplaces the f levels of Pa, so the transitions from or to them are unreliable.", "The order of its spins splits polarisations that the given structure makes alike, so the spread of the onsets is unsure, and the birefringence may owe something to that order.", "The remaining notes are on the crystal's structure and ground state.", "The ground state's moments on protactinium are the spins alone, without the orbital moments that spin–orbit coupling brings. The real moments on protactinium, and their order, may be quite different, or they may vanish."]}, "run_times": {"this_property": ["HSE06 single point, 2 runs (24 atoms, 32 k-points, spin-polarised): 5.8 to 28 min each on 16 vCPUs (Intel Xeon).", "PBEsol+U single point, 2 runs (24 atoms, 10 k-points, spin-polarised): 29 s to 3.4 min each on 4 vCPUs (Intel Xeon).", "PBEsol+U search for the lowest filling of the orbitals (24 atoms, 10 k-points, spin-polarised, light settings): 3.1 min on 4 vCPUs (Intel Xeon).", "r²SCAN single point with independent-particle optics, 2 runs (24 atoms, 144 k-points, spin-polarised): 5.9 min (1 k-point for the optics, 79 empty bands) and 27 min (117 empty bands, k·p interpolation between the k-points) on 16 vCPUs (Intel Xeon).", "Together these used 18 vCPU-hours."]}}